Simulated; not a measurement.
{"formula": "CoPt3", "space_group": "Pm-3m", "property": "relaxed structure and formation energy", "method": {"name": "r²SCAN", "program": "our DFT code", "known_error": "On magnetic metals in our tests, it missed measured formation enthalpies by 0.08 eV per atom and volumes by 2% on average."}, "notes": ["A learned potential took the relaxation's first steps, and DFT finished it. No distortion of lower symmetry was looked for, except any that an order of spins or orbitals brings, so the crystal may be unstable against one.", "The values with spin–orbit coupling rest on a further run, with no atom moved and the spins started along c. All the others leave it out. In our tests on six compounds, our DFT code and VASP differed by 0.01 eV per atom on average in the coupling's effect on the formation energy.", "The hull is built from a list of measured and predicted phases of these elements, in the same method. Most of those were relaxed by a learned potential and then loosely by DFT, which in a few left the potential's cell as it was.", "In our tests the cohesive energies of 22 transition metals missed by 0.4 eV per atom on average, and a compound carries its elements' errors in proportion.", "The states at the Fermi level are averaged over about 0.1 eV.", "The formation energy is relative to ferromagnetic fcc Co (lower in r²SCAN than its usual form) and fcc Pt.", "r²SCAN puts the magnetic metals Cr, Fe and Co too low in energy beside many of their compounds, so one that has been made can seem unstable, most of all where that element is among its competing phases. In our tests, the formation energies of CoSb, Co₂P, Zr₂Co, HfCo₂, FeGe, FeSi and Cr₃Si lay about 0.1 to 0.2 eV per atom above measured ones, but those of Pt's alloys with Cr or Fe (CrPt₃, FePt, FePt₃ and Fe₃Pt) lay about as far below.", "r²SCAN can give a metal moments that are too large, or that the real one lacks, and can choose the wrong order."], "caution": "Some of these results are doubtful; see the notes after them.", "values": {"formation_energy_eV_per_atom": -0.134, "energy_above_hull_meV_per_atom": 0, "cohesive_energy_eV_per_atom": 5.58, "band_gap_eV": 0.0, "states_at_fermi_level_per_eV_per_atom": 0.79, "unenhanced_sommerfeld_coefficient_mJ_per_K2_per_mol_of_atoms": 1.87, "density_g_per_cm3": 18.44, "volume_Å3_per_atom": 14.5, "magnetic_order": "ferromagnetic", "kind_of_order_is_decided_in_this_method": false, "net_moment_μB_per_formula_unit": 3.08, "formation_energy_with_spin_orbit_eV_per_atom": -0.119, "band_gap_with_spin_orbit_eV": 0.0, "states_at_fermi_level_with_spin_orbit_per_eV_per_atom": 0.8, "dimensions_of_bonding": 3, "is_polar": false, "nearest_neighbours_Å": {"Co–Pt": 2.74}, "neighbours": {"Co": "12 Pt at 2.74 Å [cuboctahedron]", "Pt": "4 Co at 2.74 Å and 8 Pt at 2.74 Å [cuboctahedron]"}, "shortest_distances_of_other_pairs_Å": {"Co–Co": 3.87}, "lowest_mixture_of_other_formulas": [{"formula": "Co2Pt7", "space_group": "Fmmm", "share_of_atoms": 0.75, "formation_energy_eV_per_atom": -0.123, "structure_is_by_analogy": true}, {"formula": "CoPt2", "space_group": "I4/mmm", "share_of_atoms": 0.25, "formation_energy_eV_per_atom": -0.152, "structure_is_from": "Alexandria"}], "energy_above_that_mixture_meV_per_atom": -4}, "measured": ["Measured at an unlisted temperature: a = 3.831 Å (Geisler and Martin, Journal of Applied Physics 23, 375, 1952; COD 1524398). The relaxed volume is 3.2% larger.", "The measured magnetic order is ferromagnetic (quoted by Maat et al., Physical Review B, 2001).", "The measured Curie temperature is 288 K (quoted by Galanakis and Şaşıoğlu, arXiv:1110.2156, 2011).", "A real order can be non-collinear, or repeat over a longer distance than any of the few arrangements that are calculated.", "Measured: saturation moment per atom 0.61 μB.", "Measured: volume 14.06 Å³/atom (diffraction)."], "structure": {"cell": {"a": 3.871}, "sites": [["Co", "1a", 0, 0, 0], ["Pt", "3c", 0, 0.5, 0.5]], "relaxed_in": "r²SCAN", "before_relaxation": {"source": "a measured one from the Crystallography Open Database", "space_group": "Pm-3m", "cell": {"a": 3.831}, "sites": [["Co", "1a", 0, 0, 0], ["Pt", "3c", 0, 0.5, 0.5]]}}, "notes_on_the_results": {"notes": ["Learned potentials relaxed some other structures of this formula and put them higher, and DFT didn't calculate them, so one may still be lower. The nearest are in space groups P4/mmm, I4/mmm and R-3m, and are estimated to lie about 30, 45 and 55 meV per atom higher.", "The relaxed crystal is itself among the listed phases, one from the Materials Project, and the Materials Project or the COD lists a sample in its space group.", "The magnetic order is undecided, since the states that were compared may fill their orbitals differently."]}, "run_times": {"relaxation_and_ground_state": ["Our DFT code, r²SCAN single point, 9 runs: from 4 s (4 atoms, 9×9×9 k-mesh, light settings) to 54 s (8 atoms, 810 k-points, spin-polarised) on 4 vCPUs (Intel Xeon), summing to 2.4 min.", "Our DFT code, r²SCAN single point, 2 runs (8 atoms, 810 k-points, spin-polarised): 45 to 46 s each on 16 vCPUs (Intel Xeon).", "Our DFT code, r²SCAN relaxation (4 atoms, 686 k-points, spin-polarised, 4 steps): 28 s on 4 vCPUs (Intel Xeon).", "Our DFT code, r²SCAN relaxation, 3 runs (spin-polarised, 4 steps): from 21 s (4 atoms, 3,456 k-points) to 88 s (8 atoms, 384 k-points) on 16 vCPUs (Intel Xeon), summing to 2.6 min.", "Our DFT code, r²SCAN single point with band energies (4 atoms, 3,456 k-points, bands at 140 k-points, spin-polarised): 33 s on 4 vCPUs (Intel Xeon).", "Our DFT code, r²SCAN single point with density of states (4 atoms, 2,916 k-points, spin-polarised): 40 s on 4 vCPUs (Intel Xeon).", "Our DFT code, r²SCAN+SOC single point with density of states (4 atoms, 2,916 k-points): 97 s on 16 vCPUs (Intel Xeon).", "Together these used 1.8 vCPU-hours."]}}